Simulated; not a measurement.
{"formula": "Hf5N4", "space_group": "R-3m", "property": "optical response and colour of a metal", "method": {"name": "r²SCAN", "program": "dft", "known_error": "In our tests on 21 metals, its reflectance near 633 nm missed the measured one by 4 percentage points in the median, but by 19 to 28 in copper, TiN and AuAl₂, and in an earlier test by 38 in VN."}, "notes": ["The spectrum is that of independent particles, without local fields or spin–orbit coupling. The free electrons' damping isn't calculated, but taken as 0.1 eV. The transitions between bands are smeared by 0.1 eV, and their lifetimes, which would smooth peaks and dips, are left out.", "A reflectance is a flat surface's at normal incidence, and the colour is that of its mirror reflection in daylight. They and ε are means over polarisations. The film is free-standing and has that mean ε, and the sunlight is AM1.5G. The sphere is far smaller than the wavelength, and a value for a range is a mean over photon energy.", "The lowest plasmon is taken as the first energy at which ε₁ rises through zero with an ε₂ under 2, or under 5 if that zero is sharp. The strongest peak of energy loss can lie far higher. Over 8 eV ε₁ often grazes zero, so the plasmon can be many eV wide, and another zero could have counted. Its energy hasn't been tested against measurement.", "The remaining notes are on the crystal's structure and ground state.", "Another structure of this formula, one from Alexandria in space group I4/m, lies 21 meV per atom below the crystal."], "values": {"unscreened_plasma_energy_of_free_electrons_eV": 3.6, "least_unscreened_plasma_energy_over_polarisations_eV": 3.49, "polarisation_of_plasmon_and_onset": "none, as they are those of the mean ε", "lowest_plasmon_eV": 18.96, "interband_onset_eV": null, "reflectance_percent": {"450 nm": 60, "550 nm": 68, "633 nm": 73, "650 nm": 73}, "permittivity_at_633_nm": {"ε1": -16, "ε2": 15}, "interband_ε2": {"0.5 eV": 104, "0.75 eV": 77, "1 eV": 60, "1.25 eV": 36, "1.5 eV": 28, "2 eV": 14, "3 eV": 5.4, "5 eV": 3.8}, "plasmonic_quality_−ε1/ε2_at_633_nm": 1.0, "colour_CIELAB": {"L*": 86, "a*": 0, "b*": 7, "C*": 7}, "sunlight_absorbed_by_an_opaque_piece_percent": 31, "daylight_through_a_10_nm_film_percent": 32, "width_of_hyperbolic_range_eV": 0.0, "absorption_of_a_small_sphere_in_water_um2_per_um3": {"400 to 700 nm": 29, "700 to 1350 nm": 3.6}, "mean_interband_ε2_from_800_to_2500_nm": 57}, "structure": {"cell": {"a": 3.191, "c": 39.375}, "sites": [["Hf", "3a", 0, 0, 0], ["Hf", "6c", 0, 0, 0.1997], ["Hf", "6c", 0, 0, 0.401], ["N", "6c", 0, 0, 0.0986], ["N", "6c", 0, 0, 0.3001]], "relaxed_in": "r²SCAN", "starting_structure": "a calculated one, made by putting other elements into a structure from the Materials Project or the Crystallography Open Database and relaxing it with the learned potential PET-OMat"}, "ground_state": {"method": "r²SCAN", "program": "dft", "energy_above_hull_meV_per_atom": 65, "magnetic_order": "none"}, "notes_on_the_results": {"notes": ["The free electrons' plasma energy is 3.60 eV (3.7 across c and 3.5 along c). The mean ε₁ first rises through zero at 3.58 eV, but with an ε₂ of 3.8 that is too damped to count as a plasmon. With such a loss a zero counts only if its width is under a fifth of its energy, and this one's width is 1.50 eV. The lowest zero that is sharp, or has little loss, is the plasmon at 18.96 eV.", "The mean ε₂ of the transitions between bands is already over 1 at 0.3 eV, the lowest energy that is looked at, so no onset is given. A clear window, in which it stays under 1 just above the plasmon, is looked for only where the plasmon lies under 5 eV.", "At 633 nm, depending on the polarisation, it reflects 70% across c and 80% along c, a contrast of 10 points.", "Between 0.5 and 5 eV, a small sphere of it in water absorbs with its most prominent peak at 3.27 eV, where its cross-section for each volume is 77 μm² per μm³ and ε is −1.9 + 3.3i for the polarisation that absorbs most. The sphere's plasmon needs ε₁ near −3.5 and a small ε₂.", "From 0.3 eV, the lowest energy that is looked at, to 0.52 eV, ε₁ is negative for one polarisation and positive for another, and that is the widest of several such stretches. But to count as hyperbolic it has to be larger in size than ε₂ in both, and no such range is 0.05 eV wide. Within that stretch it comes nearest at 0.37 eV, where ε is −31 + 133i across c and 18 + 149i along c."]}, "run_times": {"this_property": ["r²SCAN single point with independent-particle optics (9 atoms, 675 k-points, 62 empty bands): 24 min on 16 vCPUs (AMD EPYC)."]}}